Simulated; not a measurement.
{"formula": "ZnFe2O4", "space_group": "Fd-3m", "property": "electronic permittivity and Born charges", "method": {"name": "HSE06 perturbation theory, with the ions held, on the structure from r²SCAN+U (U = 2.5 eV on Fe), in its magnetic order and averaged over that order's domains", "program": "dft", "known_error": "In our tests of HSE06 on 15 magnetic insulators, beside four in which it gave no value or didn't finish, the electronic permittivity was typically 6% from the measured one, and no crystal's mean error was much over 10%, except in two compounds of Eu, whose values were 20 and 51% too high."}, "notes": ["The indices and the reflectance, at normal incidence, hold well below the gap and above the vibrations, and the polarisability is by Clausius and Mossotti's relation.", "Tensors have x along a and y in the plane of a and b, and a Born tensor is that of the atom at its site's listed position, with a row for each direction of the field.", "The structure's stability wasn't tested in HSE06.", "The remaining notes are on the crystal's structure and ground state.", "In our tests on oxides, the gap in r²SCAN with a U missed measured ones by 0.5 eV on average, and was about as often too wide as too narrow.", "r²SCAN+U can choose the wrong magnetic order, or give one to a crystal that really has none."], "values": {"electronic_permittivity": 4.76, "refractive_index": 2.18, "principal_refractive_indices": [2.181, 2.181, 2.181], "birefringence": 0.0, "reflectance_below_the_gap": 0.138, "electronic_polarisability_Å3_per_formula_unit": 10.0, "electronic_permittivity_tensor": [[4.76, 0, 0], [0, 4.76, 0], [0, 0, 4.76]], "born_charges_e": [{"site": "Zn", "mean": 2.46}, {"site": "Fe", "mean": 3.45, "tensor": [[3.45, 0.65, 0.65], [0.65, 3.45, 0.65], [0.65, 0.65, 3.45]]}, {"site": "O", "mean": -2.34, "tensor": [[-2.34, -0.02, -0.02], [-0.02, -2.34, -0.02], [-0.02, -0.02, -2.34]]}]}, "measured": ["Measured: refractive index 2.36 (franklinite, at 589 nm).", "Measured: refractive index 2.36 (franklinite, at 671 nm, approximate, Li light, natural mineral)."], "structure": {"origin_choice": 2, "cell": {"a": 8.449}, "sites": [["Zn", "8a", 0.125, 0.125, 0.125], ["Fe", "16d", 0.5, 0.5, 0.5], ["O", "32e", 0.26, 0.26, 0.26]], "relaxed_in": "r²SCAN+U (U = 2.5 eV on Fe)", "starting_structure": "a measured one from the Crystallography Open Database"}, "ground_state": {"method": "r²SCAN+U", "program": "dft", "energy_above_hull_meV_per_atom": 0, "magnetic_order": "antiferromagnetic"}, "run_times": {"this_property": ["HSE06 single point (28 atoms, 3×3×3 k-mesh, spin-polarised): 2.2 min on 16 vCPUs (AMD EPYC).", "HSE06 DFPT permittivity and Born charges with their ground state (28 atoms, 3×3×3 k-mesh, 144-point k-mesh for the field's response in a reduced basis, 2×2×2 k-mesh for the exact exchange in that response, spin-polarised): 1.8 h on 32 vCPUs (Intel Xeon).", "Together these used 57 vCPU-hours."]}}